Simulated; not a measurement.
{"formula": "BaInSn", "space_group": "P-6m2", "property": "orbital make-up of the electronic states", "method": {"name": "r²SCAN, with Löwdin's projections of the states", "program": "our DFT code", "known_error": "In our tests on 61 crystals, our DFT code and VASP agreed within 0.05 eV on a centre and 1 point on a share nine times in ten, but another choice of orbitals often changes a share by 10 to 60% of itself, and typically moves a centre by 0.1 eV, or by 0.3 for an early metal's d and 0.7 for a metal's p."}, "notes": ["Our DFT code projects the states on free atoms' orbitals, made orthogonal by Löwdin's method, and our own script averages over energy, so counts and shares are approximate.", "A shell's centre is the mean energy of the middle 80% of its filled states, over all its element's atoms, and its marks are the means around their 10% and 90% points. Its count includes its share of the bonds, so a formally empty shell has one too.", "Energies are from the Fermi level, and states are counted down to −17 eV. A shell may have gaps between its marks, so its centre is a mean and needn't be a level. Weight in a distant band can pull a mark far out, and the centre too.", "Densities of states are of both spins, and are converged to about 5%, except beside narrow peaks and in dips. Those at the Fermi level are averaged over about 0.1 eV, so beside a steep edge they take in its tail.", "The rest of the states lies in shells that aren't named, such as most elements' outer s, or in no orbital, as between the atoms. Most metals' empty p shells aren't projected on, so their neighbours' counts and shares take in part of that weight.", "The empty d shell of Ba is projected on for the shares, and not for the counts.", "The d shell of Ba is wide enough to take in part of the neighbours' states, so its weight at the Fermi level can be too high.", "These states are calculated without spin–orbit coupling, which would split Ba 5p, In 5p and Sn 5p."], "caution": "The crystal's structure or ground state is in some doubt; see the notes after the results.", "structure": {"cell": {"a": 4.891, "c": 5.133}, "sites": [["Ba", "1a", 0, 0, 0], ["In", "1d", "1/3", "2/3", 0.5], ["Sn", "1f", "2/3", "1/3", 0.5]], "relaxed_in": "r²SCAN", "starting_structure": "a guess, made by putting other elements into a known structure and scaling its cell"}, "values": {"filled_shells": {"Ba 5p": {"electrons_per_atom": 6.0, "centre_eV": -14.14, "lower_mark_eV": -14.3, "upper_mark_eV": -14.0}, "In 5s": {"electrons_per_atom": 1.2, "centre_eV": -6.23, "lower_mark_eV": -8.8, "upper_mark_eV": -3.0}, "In 5p": {"electrons_per_atom": 2.5, "centre_eV": -2.71, "lower_mark_eV": -8.3, "upper_mark_eV": -0.4}, "Sn 5s": {"electrons_per_atom": 1.4, "centre_eV": -7.82, "lower_mark_eV": -9.0, "upper_mark_eV": -4.1}, "Sn 5p": {"electrons_per_atom": 3.3, "centre_eV": -2.51, "lower_mark_eV": -6.1, "upper_mark_eV": -1.0}}, "states_at_the_fermi_level_per_eV_per_atom": 0.49, "mean_states_per_eV_per_atom_in_ranges_from_the_fermi_level": {"−1.5 to 0 eV": 0.49, "−0.3 to 0 eV": 0.5, "0 to 0.3 eV": 0.52, "0 to 1.5 eV": 0.57}, "shares_at_the_fermi_level_percent": {"Ba 5d": 46, "In 5p": 25, "Sn 5p": 16, "In 5s": 5, "Sn 5s": 4, "the rest": 3}, "states_at_the_fermi_level_per_eV_per_atom_of_its_element": {"Ba 5d": 0.67, "In 5s": 0.079, "In 5p": 0.37, "Sn 5s": 0.059, "Sn 5p": 0.24}}, "ground_state": {"method": "r²SCAN", "program": "our DFT code", "energy_above_hull_meV_per_atom": 57, "magnetic_order": "none"}, "notes_on_the_results": {"notes": ["Within 1.5 eV of the Fermi level the density of states, per eV and atom and averaged over about 0.1 eV, is highest (1.07) at −1.35 eV. It stays above half of that from −1.88 to −1.12 eV, which reaches beyond those 1.5 eV. Within 1.5 eV of the Fermi level it is lowest (0.13) at −0.90 eV.", "The remaining notes are on the crystal's structure and ground state.", "The crystal lies 57 meV per atom above another structure of this formula, one from OQMD in space group P6_3/mmc."]}, "run_times": {"this_property": ["Our DFT code, r²SCAN single point with density of states, 2 runs (3 atoms, 567 k-points, 3,328-point k-mesh for the density of states): 46 to 62 s each on 4 vCPUs (Intel Xeon).", "Of these, the runs added for the analysis of the shells (methods run: r²SCAN) used 4.1 vCPU-minutes.", "Of these, the runs added for the analysis of the Fermi level (methods run: r²SCAN) used 3.1 vCPU-minutes.", "A calculation may also rest on runs that weren't added for it."]}}